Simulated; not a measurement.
{"formula": "KCa2(HPO4)(H2PO4)3·2H2O", "space_group": "P1", "property": "surface energy and band edges", "of": {"face": "(0 0 1)", "terminations": ["H, with K at 0.32 Å beneath it as cut", "H, with H at 0.19 Å and O at 0.83 Å beneath it as cut"]}, "method": {"name": "r²SCAN on a slab", "program": "dft"}, "notes": ["The cut breaks 6.3 K–O (2.84 to 2.86 Å) bonds per nm², besides 6.3 H–O (1.42 to 1.51 Å) contacts and 3.1 H···O (1.53 Å) hydrogen bonds, for the two new faces together.", "The slab's two sides differ, so its energy and stress are their means, and any pair of numbers is in the order of the terminations.", "The slab is bare and stoichiometric. A learned potential (PET-OMat) chose its cut.", "The remaining notes are on the crystal's structure and ground state.", "The gap in r²SCAN is typically 20 to 30% too narrow, by our tests."], "caution": "Some of these results are doubtful; see the notes after them.", "structure": {"cell": {"a": 5.65, "b": 6.231, "c": 12.24, "alpha": 76.39, "beta": 84.56, "gamma": 65.21}, "sites": [["K", "1a", -0.0097, -0.0017, 0.0141], ["Ca", "1a", 0.5106, 0.6839, 0.5696], ["Ca", "1a", 0.513, 0.2771, 0.3705], ["H", "1a", 0.1303, 0.056, 0.2669], ["H", "1a", 0.1415, 0.3958, 0.6577], ["H", "1a", 0.2859, 0.3084, 0.1684], ["H", "1a", 0.4679, 0.0413, 0.1713], ["H", "1a", 0.4682, 0.0083, 0.9491], ["H", "1a", 0.486, 0.4714, 0.9648], ["H", "1a", 0.5412, 0.9192, 0.7639], ["H", "1a", 0.7862, 0.6779, 0.7738], ["H", "1a", 0.8747, 0.5687, 0.2787], ["H", "1a", 0.8881, 0.9171, 0.6717], ["H", "1a", 0.9564, 0.4946, 0.9875], ["P", "1a", 0.0083, 0.7701, 0.3708], ["P", "1a", 0.0139, 0.193, 0.5655], ["P", "1a", 0.3326, 0.3723, 0.8333], ["P", "1a", 0.6259, 0.6149, 0.1093], ["O", "1a", 0.0413, 0.5788, 0.2993], ["O", "1a", 0.048, 0.947, 0.6502], ["O", "1a", 0.0637, 0.5307, 0.8686], ["O", "1a", 0.2577, 0.6623, 0.4367], ["O", "1a", 0.2694, 0.1251, 0.5041], ["O", "1a", 0.3664, 0.1529, 0.2208], ["O", "1a", 0.3766, 0.4147, 0.7077], ["O", "1a", 0.3779, 0.0937, 0.8724], ["O", "1a", 0.4149, 0.5672, 0.0634], ["O", "1a", 0.5509, 0.3911, 0.8949], ["O", "1a", 0.5851, 0.8811, 0.0653], ["O", "1a", 0.6404, 0.5484, 0.237], ["O", "1a", 0.6618, 0.8097, 0.7185], ["O", "1a", 0.7534, 0.8393, 0.4327], ["O", "1a", 0.763, 0.3026, 0.5005], ["O", "1a", 0.9035, 0.4464, 0.0681], ["O", "1a", 0.9764, 0.0145, 0.2832], ["O", "1a", 0.9777, 0.3863, 0.6364]], "relaxed_in": "r²SCAN", "starting_structure": "a calculated one from the Materials Project", "slab": {"atoms": 72, "thickness_A": 23.8, "surface_cell": {"a": 5.65, "b": 6.23, "gamma": 65.2}}}, "values": {"mean_surface_energy_J_per_m2": null, "ionisation_energy_eV": null, "electron_affinity_eV": null}, "ground_state": {"method": "r²SCAN", "program": "dft", "energy_above_hull_meV_per_atom": 1, "magnetic_order": "none"}, "notes_on_the_results": {"notes": ["As cut, the slab has an electric field inside, from a polar cut or from charge that passes between its sides, and it wasn't relaxed. Another termination of this face needn't have one. Such a field tilts a slab's levels, and makes its energy depend on its thickness. So its figures are unreliable, and none is given as a value."], "on_the_method": {"known_error": "None applies, since it gives no value."}}, "run_times": {"this_property": ["The learned potential PET-OMat, first guess at the structure, which DFT may not use (36 atoms): 23 s on 4 vCPUs (AMD EPYC).", "The learned potential PET-OMat, screening and relaxations of candidate slabs, 7 runs: from 3.5 min (at most 128 atoms, 1 face) to 18 min (at most 128 atoms, 14 faces) on 16 vCPUs (AMD EPYC), summing to 53 min.", "r²SCAN single point, 16 runs: from 13 s (36 atoms, 48 k-points) to 2.0 min (180 atoms, 8 k-points, cell with vacuum) on 16 vCPUs (AMD EPYC), summing to 13 min.", "r²SCAN relaxation in a fixed cell, 3 runs (6 k-points, cell with vacuum): from 1.7 min (108 atoms, 12 steps) to 2.8 min (180 atoms, 11 steps) on 16 vCPUs (AMD EPYC), summing to 6.6 min.", "r²SCAN single point with band energies, 2 runs: 10 s (36 atoms, 24 k-points, bands at 1 k-point) and 3.8 min (180 atoms, 8 k-points, bands at 17 k-points, cell with vacuum) on 16 vCPUs (AMD EPYC).", "r²SCAN single point with band energies (36 atoms, 18 k-points, bands at 1 k-point): 21 s on 4 vCPUs (AMD EPYC).", "HSE06 single point with band energies (36 atoms, 18 k-points, bands at 2 k-points): 29 s on 16 vCPUs (AMD EPYC).", "Together these used 21 vCPU-hours.", "These runs were for 7 cuts of its faces together."]}}